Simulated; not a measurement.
{"formula": "DyCrO4", "space_group": "I4_122", "property": "Bader charges", "method": {"name": "r²SCAN+U (U = 1 eV on Cr), with Bader's analysis of the density", "program": "our DFT code", "known_error": "In our tests on ten compounds of lanthanides with 4f in the core, our DFT code's charge on the lanthanide was 0.03 to 0.08 e higher than VASP's, and no other element's differed by more."}, "notes": ["A Bader charge is not an oxidation state: in a salt it's usually smaller, and in an alloy it also counts how the atoms share the space.", "Our own script averages the atoms' charges, and gives any maximum of the density on a bond between two like atoms of a non-metal or metalloid to those atoms.", "The remaining notes are on the crystal's structure and ground state.", "Dy is calculated as trivalent, with its 4f electrons held in the core, so their moment and levels are left out. Its PAW file is pslibrary's, regenerated with an added f projector that was set by agreement with VASP.", "r²SCAN+U can choose the wrong magnetic order, or give one to a crystal that really has none.", "With a U, an order of the d orbitals can distort a crystal far more than it really does."], "structure": {"cell": {"a": 7.106, "c": 6.232}, "sites": [["Dy", "4a", 0, 0, 0], ["Cr", "4b", 0, 0, 0.5], ["O", "16g", 0.005, 0.6829, 0.9243]], "relaxed_in": "r²SCAN+U (U = 1 eV on Cr)", "starting_structure": "a measured one from the Crystallography Open Database"}, "values": {"mean_charges_e": {"Dy": 2.27, "Cr": 2.11, "O": -1.1}, "mean_basin_volumes_Å3": {"Dy": 12.8, "Cr": 7.6, "O": 14.6}}, "ground_state": {"method": "r²SCAN+U", "program": "our DFT code", "energy_above_hull_meV_per_atom": 0, "magnetic_order_without_4f_moments": "ferromagnetic"}, "notes_on_the_results": {"notes": ["The remaining notes are on the crystal's structure and ground state.", "The crystal's structure is within 0.1 Å of space group I4_1/amd.", "The crystal's relaxation began in space group I4_1/amd with 12 atoms in the primitive cell, and didn't keep that symmetry.", "In our tests on oxides of tetravalent or pentavalent Cr, so narrow a gap in r²SCAN with a U was typically a quarter of HSE06's. So it may be several times too narrow, though the only one that we could set against measurement was too wide."]}, "run_times": {"this_property": ["Our DFT code, r²SCAN+U single point with Bader charges (12 atoms, 256 k-points, spin-polarised): 56 s on 4 vCPUs (AMD EPYC)."]}}